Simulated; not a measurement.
{"formula": "Ca3Ni6PdB2", "space_group": "R-3m", "property": "phonon-limited electrical resistivity", "method": {"name": "Harmonic phonons and their coupling to the electrons by linear response in r²SCAN, without spin–orbit coupling, and then the Boltzmann equation, whose result our own script scales to the converged plasma energy", "program": "dft", "known_error": "In our tests it gave 0.35 to 1.6 times the measured resistivities of 37 compounds, and typically 0.85 times."}, "notes": ["The mesh of phonons stands for a supercell 14 Å wide. The electrons' smearing of 0.4 eV, with which the phonons were calculated, can hide a weak charge-density wave. For the sums over the Fermi surface, the phonons and their coupling were interpolated onto a much denser mesh.", "The resistivity that is given without an axis is the inverse of the conductivity's mean over directions, the mean free path is a mean too, and the plasma energy a root mean square.", "In our tests on 20 superconductors, λ in r²SCAN was typically 1.5 times the value inferred from experiment."], "caution": "Some of these results are doubtful; see the notes after them.", "values": {"resistivity_300K_microohm_cm": 19, "resistivity_by_axis_300K_microohm_cm": {"a": 28, "c": 11}, "resistivity_rise_300K_percent_per_K": 0.41, "resistivity_77K_microohm_cm": 2.3, "resistivity_of_8nm_wire_along_best_of_three_axes_300K_microohm_cm": 33, "current_weighted_mean_free_path_300K_nm": 18, "drude_lifetime_300K_fs": 39, "electronic_thermal_conductivity_by_wiedemann_franz_300K_W_per_m_K": 39, "plasma_energy_eV": 2.6, "plasma_energy_by_axis_eV": {"a": 2.1, "c": 3.3}, "root_mean_square_fermi_speed_1e6_m_per_s": 0.41, "states_of_both_spins_at_fermi_level_per_eV_per_atom": 0.21, "electron_phonon_coupling_lambda": 0.12, "transport_electron_phonon_coupling": 0.12, "phonon_energy_below_which_half_of_the_transport_coupling_lies_meV": 22, "phonon_energy_below_which_half_of_the_resistivity_at_77K_lies_meV": 18}, "structure": {"cell": {"a": 5.12, "c": 21.647}, "sites": [["Ca", "3a", 0, 0, 0], ["Ca", "6c", 0, 0, 0.1435], ["Ni", "18h", 0.1642, 0.8358, 0.3957], ["Pd", "3b", 0, 0, 0.5], ["B", "6c", 0, 0, 0.3314]], "relaxed_in": "r²SCAN", "starting_structure": "a calculated one from the Open Quantum Materials Database"}, "ground_state": {"method": "r²SCAN", "program": "dft", "energy_above_hull_meV_per_atom": 0, "magnetic_order": "none"}, "notes_on_the_results": {"notes": ["In μΩ cm, the resistivity is 1207 times the transport coupling, λ_tr, over the square of the plasma energy in eV, times 0.88 for how fully 300 K excites the phonons, and times 0.97 for the rest: the current favours the states that scatter least, and the bands change within kT of the Fermi level. The rise with temperature and the value at 77 K are by Ziman's formula, which at 77 K lay 10 to 80% above the full Boltzmann equation in our tests.", "The wire is a square one along c, the best of three directions at right angles, whose walls scatter every electron diffusely. Wires in other directions may differ: in our two tests on cubic metals, they gave up to 7% more in NiAl, and about twice as much in ReO₃.", "The mean free path isn't scaled to the converged plasma energy, and its convergence with the mesh for the Fermi surface wasn't checked. With an eighth of the points on the mesh for the Fermi surface, the resistivity comes out within 1%, and the wire's differs by under 1%. The full mesh's density of states is within 3% of the converged one. The phonons' own mesh wasn't refined. At q = (0, 0, 1.5) and q = (0.5, 0, 0.5) in the reciprocal axes of the cell that is given, where a distortion would double the primitive cell, the phonons are merely interpolated, so an instability there could be missed."]}, "run_times": {"this_property": ["r²SCAN single point, 2 runs (12 atoms): 10 s (108 k-points) and 45 s (675 k-points) on 4 vCPUs (Intel Xeon).", "r²SCAN relaxation (12 atoms, 256 k-points, 2 steps): 6 s on 16 vCPUs (AMD EPYC).", "r²SCAN DFPT electron–phonon coupling with its ground state, Boltzmann resistivity and Eliashberg equations (12 atoms, 128 k-points, 16-point q-mesh, 3,456-point fine k- and q-mesh): 22 min on 60 vCPUs (Intel Xeon).", "Together these used 22 vCPU-hours."]}}